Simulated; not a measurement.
{"formula": "GdYbV2O8", "space_group": "I-4m2", "property": "band gap", "method": {"name": "HSE06, without phonons or spin–orbit coupling", "program": "dft", "known_error": "We have no test on such magnets, and in our tests on 44 magnetic insulators of 3d metals HSE06 missed the measured gap by 0.7 eV on average."}, "notes": ["Whether the gap is direct is judged in the zone of the magnetic cell, which is twice as large as the crystal's primitive cell and folds its bands.", "Spin–orbit coupling, which is left out, splits a partly filled f shell, and may change this gap markedly.", "The remaining notes are on the crystal's structure and ground state.", "r²SCAN binds trivalent Yb too weakly, by about 0.6 eV for each Yb atom beyond its usual error, and divalent YbCl₂ by 0.4, in our tests against measurement. It also puts Yb's filled 4f levels too high, which narrows the gap of a compound of divalent Yb or closes it.", "r²SCAN can choose the wrong magnetic order, or give one to a crystal that really has none."], "values": {"band_gap_eV": 4.51, "gap_type": "direct", "least_direct_gap_eV": 4.51, "band_gap_with_spin_orbit_eV": null}, "structure": {"cell": {"a": 7.134, "c": 6.282}, "sites": [["Gd", "2a", 0, 0, 0], ["Yb", "2c", 0, 0.5, 0.25], ["V", "2b", 0, 0, 0.5], ["V", "2d", 0, 0.5, 0.75], ["O", "8i", 0.1862, 0, 0.6712], ["O", "8i", 0.3182, 0, 0.074]], "relaxed_in": "r²SCAN", "starting_structure": "a guess, made by putting other elements into another crystal's structure, and relaxing or resizing it with learned potentials"}, "ground_state": {"method": "r²SCAN", "program": "dft", "energy_above_hull_meV_per_atom": 3, "band_gap_eV": 0.97, "band_gap_with_spin_orbit_eV": 0.74, "magnetic_order": "antiferromagnetic"}, "notes_on_the_results": {"notes": ["HSE06 with spin–orbit coupling isn't set up here for magnets. The change that the coupling makes in r²SCAN would leave a gap of 4.28 eV, but what it does to this partly filled shell there needn't hold in HSE06."]}, "run_times": {"this_property": ["HSE06 single point with band energies (24 atoms, 24 k-points, bands at 9 k-points, spin-polarised): 40 min on 16 vCPUs (Intel Xeon)."]}}